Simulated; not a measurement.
{"formula": "Ca3SiO", "space_group": "Pnma", "property": "relaxed structure and formation energy", "method": {"name": "r²SCAN", "program": "dft", "known_error": "On compounds other than oxides and halides in our tests, it missed measured formation enthalpies by 0.06 eV per atom and volumes by 1.6% on average."}, "notes": ["A learned potential took the relaxation's first steps, and DFT finished it. No distortion of lower symmetry was looked for, except any that an order of spins or orbitals brings, so the crystal may be unstable against one.", "The hull is built from a list of measured and predicted phases of these elements, in the same method. Most of those were relaxed by a learned potential and then loosely by DFT, which in a few left the potential's cell as it was.", "A label such as Ca1 counts that element's sites, in the structure's order.", "The formation energy is relative to fcc Ca, diamond Si and O₂ molecules."], "caution": "Some of these results are doubtful; see the notes after them.", "structure": {"cell": {"a": 6.638, "b": 9.397, "c": 6.656}, "sites": [["Ca", "4c", -0.0017, 0.25, 0.0343], ["Ca", "8d", 0.2362, 0.5176, 0.2638], ["Si", "4c", 0.0056, 0.25, 0.5007], ["O", "4a", 0, 0, 0]], "relaxed_in": "r²SCAN", "before_relaxation": {"source": "a measured one from the Crystallography Open Database", "space_group": "Pnma", "cell": {"a": 6.666, "b": 9.426, "c": 6.676}, "sites": [["Ca", "4c", 0.005, 0.25, 0.0374], ["Ca", "8d", 0.245, 0.5135, 0.256], ["Si", "4c", 0.016, 0.25, 0.506], ["O", "4a", 0, 0, 0]]}}, "values": {"formation_energy_eV_per_atom": -1.64, "energy_above_hull_meV_per_atom": 0, "cohesive_energy_eV_per_atom": 4.39, "band_gap_eV": 0.33, "gap_is_direct": true, "least_direct_gap_eV": 0.33, "density_g_per_cm3": 2.63, "volume_Å3_per_atom": 20.76, "magnetic_order": "none", "dimensions_of_bonding": 3, "is_polar": false, "nearest_neighbours_Å": {"Ca–O": 2.36, "Ca–Si": 3.1}, "neighbours": {"Ca1": "2 O at 2.36 Å (169° apart), 4 Si at 3.10 to 3.55 Å and 8 Ca (2 at 3.33 and 6 at 3.34 Å)", "Ca2": "2 O at 2.36 Å (170° apart), 4 Si at 3.13 to 3.55 Å and 8 Ca at 3.32 to 3.35 Å", "Si": "12 Ca at 3.10 to 3.55 Å", "O": "6 Ca at 2.36 Å [OCa₆ octahedron]"}, "lowest_mixture_of_other_formulas": [{"formula": "Ca2Si", "space_group": "Pnma", "share_of_atoms": 0.6, "formation_energy_eV_per_atom": -0.544, "structure_is_from": "the Materials Project"}, {"formula": "CaO", "space_group": "Fm-3m", "share_of_atoms": 0.4, "formation_energy_eV_per_atom": -3.219, "structure_is_from": "the Materials Project"}], "energy_above_that_mixture_meV_per_atom": -26}, "measured": ["Measured at an unlisted temperature: a = 6.666 Å, b = 9.426 Å and c = 6.676 Å (Velden and Jansen, Zeitschrift für anorganische und allgemeine Chemie 630, 234, 2004; COD 1535961). The relaxed volume is 1.0% smaller. In the measured cell, the relaxed fractional coordinates put every atom within 0.09 Å of its measured place.", "Measured: band gap 0.87 eV (powder, diffuse reflectance).", "Measured: volume 20.98 Å³/atom (diffraction)."], "notes_on_the_results": {"notes": ["With a gap as narrow as this crystal's, r²SCAN can put the wrong valley lowest, as it does in Ge.", "Another structure of this formula, one from the Materials Project in space group Imma, is level with the crystal, and has nearly the same volume.", "The relaxed crystal is itself among the listed phases, one from the Materials Project, and the Materials Project or the COD lists a sample in its space group.", "No moments survive from a start with parallel spins.", "The band gap is direct, at Γ.", "In r²SCAN, a gap as narrow as this crystal's is often half the real one, or less."]}, "run_times": {"relaxation_and_ground_state": ["r²SCAN single point, 4 runs (20 atoms): from 9 s (36 k-points, light settings) to 32 s (36 k-points, spin-polarised, light settings) on 4 vCPUs, summing to 85 s.", "r²SCAN relaxation (20 atoms, 54 k-points, 6 steps): 35 s on 16 vCPUs (AMD EPYC).", "r²SCAN single point with band energies (20 atoms, 72 k-points, bands at 90 k-points): 19 s on 16 vCPUs (Intel Xeon).", "r²SCAN single point with band energies, 2 runs (20 atoms, 72 k-points, bands at 4 k-points): 21 to 26 s each on 4 vCPUs.", "Together these used 23 vCPU-minutes."]}}